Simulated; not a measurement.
{"formula": "MnUSe4", "space_group": "P2/m", "property": "orbital make-up of the electronic states", "method": {"name": "r²SCAN+rVV10, with Löwdin's projections of the states", "program": "our DFT code", "known_error": "In our tests on 61 crystals, our DFT code and VASP agreed within 0.05 eV on a centre and 1 point on a share nine times in ten, but another choice of orbitals often changes a share by 10 to 60% of itself, and typically moves a centre by 0.1 eV, or by 0.3 for an early metal's d and 0.7 for a metal's p."}, "notes": ["Our DFT code projects the states on free atoms' orbitals, made orthogonal by Löwdin's method, and our own script averages over energy, so counts and shares are approximate.", "A shell's centre is the mean energy of the middle 80% of its filled states, over all its element's atoms, and its marks are the means around their 10% and 90% points. Its count includes its share of the bonds, so a formally empty shell has one too.", "Energies are from the Fermi level, and states are counted down to −12 eV, or −17 for U 6d and Se 4p. A shell may have gaps between its marks, so its centre is a mean and needn't be a level. Weight in a distant band can pull a mark far out, and the centre too.", "In reality the 5f states of U are much changed by spin–orbit coupling and by correlation, which are left out, so their figures are only a rough guide.", "Densities of states are of both spins, and are converged to about 5%, except beside narrow peaks and in dips. Those at the Fermi level are averaged over about 0.1 eV, so beside a steep edge they take in its tail.", "The rest of the states lies in shells that aren't named, such as most elements' outer s, or in no orbital, as between the atoms. Most metals' empty p shells aren't projected on, so their neighbours' counts and shares take in part of that weight.", "The d shell of U is wide enough to take in part of the neighbours' states, so its weight in the filled states and at the Fermi level can be too high.", "These states are calculated without spin–orbit coupling, which would split Se 4p.", "The remaining notes are on the crystal's structure and ground state.", "A partly filled 5f shell has several states in r²SCAN, and a calculation can end in one that is up to 0.1 eV per atom above the lowest, with another gap and another ranking of the magnetic orders.", "The ground state's moments on uranium are the spins alone, without the orbital moments that spin–orbit coupling brings. The real moments on uranium, and their order, may be quite different, or they may vanish.", "r²SCAN puts the filled 5f levels of uranium too high and the empty ones too low, which can close a gap, and then makes its magnetic order unreliable.", "Without a U, r²SCAN+rVV10 can turn an insulating sulfide or selenide with moments into a metal, as r²SCAN did GaV₄S₈ in our tests, though most such metals had no gap in HSE06 either.", "r²SCAN+rVV10 can give a metal moments that are too large, or that the real one lacks, and can choose the wrong order."], "caution": "The crystal's structure or ground state is in some doubt; see the notes after the results.", "values": {"filled_shells": {"Mn 3d": {"electrons_per_atom": 5.3, "centre_eV": -3.45, "lower_mark_eV": -4.3, "upper_mark_eV": -1.8}, "U 6d": {"electrons_per_atom": 2.7, "centre_eV": null, "lower_mark_eV": null, "upper_mark_eV": -1.7}, "U 5f": {"electrons_per_atom": 2.8, "centre_eV": -1.12, "lower_mark_eV": -2.5, "upper_mark_eV": -0.5}, "Se 4p": {"electrons_per_atom": 4.4, "centre_eV": -2.63, "lower_mark_eV": -4.3, "upper_mark_eV": -1.1}}, "states_at_the_fermi_level_per_eV_per_atom": 0.29, "mean_states_per_eV_per_atom_in_ranges_from_the_fermi_level": {"−1.5 to 0 eV": 0.68, "−0.3 to 0 eV": 0.37, "0 to 0.3 eV": 0.36, "0 to 1.5 eV": 1.05}, "shares_at_the_fermi_level_percent": {"Se 4p": 53, "U 5f": 21, "Mn 3d": 18, "U 6d": 6, "the rest": 2}, "states_at_the_fermi_level_per_eV_per_atom_of_its_element": {"Mn 3d": 0.31, "U 6d": 0.1, "U 5f": 0.36, "Se 4p": 0.23}}, "structure": {"cell": {"a": 6.393, "b": 3.947, "c": 6.155, "beta": 88.55}, "sites": [["Mn", "1a", 0, 0, 0], ["U", "1e", 0.5, 0.5, 0], ["Se", "2m", 0.3106, 0, 0.2555], ["Se", "2n", 0.1551, 0.5, 0.7584]], "relaxed_in": "r²SCAN+rVV10", "starting_structure": "a calculated one from the Alexandria database"}, "ground_state": {"method": "r²SCAN+rVV10", "program": "our DFT code", "energy_above_hull_meV_per_atom": 92, "magnetic_order": "ferromagnetic"}, "notes_on_the_results": {"notes": ["Part of U 6d lies far down, among the s bands, which pull its lower mark down to −12.9 eV, and can pull its centre too, which comes out at −4.59 eV, so neither is given as a value.", "Within 1.5 eV of the Fermi level the density of states, per eV and atom and averaged over about 0.1 eV, is highest (3.00) at +1.35 eV. Within 1.5 eV of the Fermi level it is lowest (0.20) at +0.80 eV.", "The remaining notes are on the crystal's structure and ground state.", "The gap depends on the magnetic order: on the k-points of the final runs in r²SCAN+rVV10, an order with opposed spins at +16.5 meV per Mn or U atom has a gap of about 0.5 eV, where the given order has none."]}, "run_times": {"this_property": ["Our DFT code, r²SCAN+rVV10 single point with density of states (12 atoms, 6×6×6 k-mesh, 1,100-point k-mesh for the density of states, spin-polarised): 17 min on 32 vCPUs (Intel Xeon)."]}}